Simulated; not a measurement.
{"formula": "ZnTiN2", "space_group": "I-42d", "property": "surface energy and band edges", "of": {"face": "(1 0 1)", "termination": "half a plane of N, with Zn at 0.51 Å beneath it as cut"}, "method": {"name": "r²SCAN on a slab, with HSE06 for the band edges that are marked so", "program": "dft", "known_error": "In our tests on ten faces, ionisation energies were on average 0.4 eV off in HSE06 and 0.8 in r²SCAN, and up to 1.1 and 1.7 too low (MgO), and seven faces' affinities 0.3 and 0.4 eV off on average, and up to 0.9 and 1.2; the surface energy is untested."}, "notes": ["The band edges are the crystal's own, and leave out the face's states in the gap.", "The cut leaves half of one plane on each side, and a face that ends in a whole plane can have very different values.", "The cut breaks 12.8 Zn–N (2.04 Å) and 4.3 Ti–N (1.92 Å) bonds per nm², for the two new faces together.", "The slab is bare and stoichiometric. A learned potential (PET-OMat) chose its cut and starting positions, from which r²SCAN relaxed it, with its middle held. A reconstruction may have been missed.", "The remaining notes are on the crystal's structure and ground state.", "The gap in r²SCAN is typically 20 to 30% too narrow, by our tests."], "caution": "Some of these results are doubtful; see the notes after them.", "structure": {"cell": {"a": 4.576, "c": 9.133}, "sites": [["Zn", "4a", 0, 0, 0], ["Ti", "4b", 0, 0, 0.5], ["N", "8d", 0.2726, 0.25, 0.125]], "relaxed_in": "r²SCAN", "starting_structure": "a calculated one from the Alexandria database", "slab": {"atoms": 80, "thickness_A": 20.5, "surface_cell": {"a": 4.58, "b": 10.22, "gamma": 90.0}}}, "values": {"surface_energy_J_per_m2": 2.37, "ionisation_energy_eV": 6.21, "electron_affinity_eV": 4.23, "ionisation_energy_hse06_eV": 6.68, "electron_affinity_hse06_eV": 3.95, "gap_at_face_eV": 0.8, "filled_surface_states_above_valence_top_eV": 0.86, "empty_surface_states_below_conduction_bottom_eV": 0.33, "tensile_surface_stress_averaged_over_directions_N_per_m": -1.0, "outer_atoms_move_out_from_slab_middle_A": {"N": -0.12}}, "ground_state": {"method": "r²SCAN", "program": "dft", "energy_above_hull_meV_per_atom": 11, "magnetic_order": "none"}, "notes_on_the_results": {"notes": ["Another cut of this face, which the learned potential puts about as low or lower, wasn't calculated to the end or failed a check.", "The remaining notes are on the crystal's structure and ground state.", "The crystal lies 11 meV per atom above another structure of this formula, one from the Materials Project in space group Pna2_1."]}, "run_times": {"this_property": ["The learned potential PET-OMat, first guess at the structure, which DFT may not use (8 atoms): 9 s on 4 vCPUs (Intel Xeon).", "The learned potential PET-OMat, screening and relaxations of candidate slabs, 4 runs (at most 128 atoms): from 59 s (1 face) to 5.2 min (13 faces) on 16 vCPUs, summing to 9.9 min.", "r²SCAN relaxation in a fixed cell, 6 runs (cell with vacuum): from 14 s (32 atoms, 9 k-points, 5 steps) to 53 s (80 atoms, 15 k-points, 4 steps) on 16 vCPUs (AMD EPYC), summing to 3.1 min.", "r²SCAN single point, 10 runs: from 6 s (8 atoms, 128 k-points) to 1.7 min (8 atoms, 2,250 k-points) on 4 vCPUs (AMD EPYC), summing to 5.6 min.", "r²SCAN single point, 10 runs (cell with vacuum): from 16 s (48 atoms, 8 k-points) to 2.9 min (40 atoms, 120 k-points) on 16 vCPUs (AMD EPYC), summing to 8.6 min.", "r²SCAN single point with band energies, 3 runs (cell with vacuum): from 44 s (48 atoms, 16 k-points, bands at 38 k-points) to 1.8 min (80 atoms, 21 k-points, bands at 18 k-points) on 16 vCPUs (AMD EPYC), summing to 4.0 min.", "r²SCAN single point with band energies, 2 runs (8 atoms, bands at 1 k-point): 5 s (75 k-points) and 6 s (5×5×5 k-mesh) on 4 vCPUs (AMD EPYC).", "HSE06 single point with band energies (8 atoms, 5×5×5 k-mesh, bands at 3 k-points): 16 s on 16 vCPUs (AMD EPYC).", "HSE06 single point, 3 runs (cell with vacuum): from 39 s (32 atoms, 9 k-points) to 2.0 min (48 atoms, 8 k-points) on 16 vCPUs (AMD EPYC), summing to 3.7 min.", "Together these used 8.3 vCPU-hours.", "These runs were for 5 cuts of its faces together."]}}